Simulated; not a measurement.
{"formula": "Ca2BrClF2", "space_group": "P4mm", "property": "band gap", "method": {"name": "HSE06, without phonons or spin–orbit coupling, but for the values that name the coupling", "program": "dft"}, "notes": ["The change that spin–orbit coupling makes to the gap is from HSE06 made self-consistent with it."], "caution": "The crystal's structure or ground state is in some doubt; see the notes after the results.", "values": {"band_gap_eV": 6.79, "gap_type": "direct", "valence_top_at": "Γ", "conduction_bottom_at": "Γ", "least_direct_gap_eV": 6.79, "band_gap_with_spin_orbit_eV": 6.62, "least_direct_gap_with_spin_orbit_eV": 6.62}, "structure": {"cell": {"a": 3.849, "c": 7.374}, "sites": [["Ca", "1a", 0, 0, 0], ["Ca", "1b", 0.5, 0.5, 0.3581], ["Br", "1a", 0, 0, 0.5437], ["Cl", "1b", 0.5, 0.5, 0.8558], ["F", "2c", 0.5, 0, 0.1845]], "relaxed_in": "r²SCAN+rVV10", "starting_structure": "a calculated one, made by putting other elements into a structure from the Materials Project or the Crystallography Open Database and relaxing it with the learned potential PET-OMat"}, "ground_state": {"method": "r²SCAN+rVV10", "program": "dft", "energy_above_hull_meV_per_atom": 6, "band_gap_eV": 5.89, "magnetic_order": "none"}, "notes_on_the_results": {"notes": ["The remaining notes are on the crystal's structure and ground state.", "The crystal's strongest bonds, judged by their lengths, formed layers before its relaxation, and now form a three-dimensional network."], "on_the_method": {"known_error": "In our tests on 19 halides to which it gave over 6 eV, HSE06 was 2 eV narrower than the measured gap on average."}}, "run_times": {"this_property": ["HSE06 single point with band energies (6 atoms, 75 k-points, bands at 3 k-points): 8 s on 16 vCPUs (AMD EPYC).", "r²SCAN+SOC single point with band energies (6 atoms, 75 k-points, with a search for the band edges over many further k-points): 4 s on 16 vCPUs (AMD EPYC).", "HSE06+SOC single point (6 atoms, 75 k-points): 38 s on 16 vCPUs (Intel Xeon).", "r²SCAN single point, 2 runs (6 atoms): 9 s (72 k-points) and 15 s (384 k-points) on 4 vCPUs (Intel Xeon).", "r²SCAN single point with band energies, 2 runs (6 atoms, 72 k-points): 7 s (bands at 16 k-points) and 11 s (bands at 78 k-points) on 4 vCPUs (Intel Xeon).", "Together these used 16 vCPU-minutes."]}}